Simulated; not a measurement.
{"formula": "Na2LiBiMg2O6", "space_group": "C2/m", "property": "band gap", "method": {"name": "HSE06, without phonons or spin–orbit coupling, but for the values that name the coupling", "program": "dft", "known_error": "In our tests on 150 semiconductors to which it gave 1 to 4 eV, HSE06 missed the measured gap by 0.3 eV on average, and was up to about 1 eV too narrow in ionic ones."}, "notes": ["The change that spin–orbit coupling makes to the gap is from HSE06 made self-consistent with it.", "Coordinates of k are in the reciprocal axes of the conventional cell."], "structure": {"cell": {"a": 5.382, "b": 9.364, "c": 5.577, "beta": 109.24}, "sites": [["Na", "4g", 0, 0.3278, 0], ["Li", "2a", 0, 0, 0], ["Bi", "2d", 0, 0.5, 0.5], ["Mg", "4h", 0, 0.1648, 0.5], ["O", "4i", 0.2397, 0, 0.7154], ["O", "8j", 0.2431, 0.3375, 0.7155]], "relaxed_in": "r²SCAN", "starting_structure": "a calculated one from the Open Quantum Materials Database"}, "values": {"band_gap_eV": 3.66, "gap_type": "indirect", "valence_top_at": "zone-boundary point k = (0, 1, 0)", "conduction_bottom_at": "Γ", "least_direct_gap_eV": 3.84, "least_direct_gap_at": "Γ", "band_gap_with_spin_orbit_eV": 3.68, "least_direct_gap_with_spin_orbit_eV": 3.85}, "ground_state": {"method": "r²SCAN", "program": "dft", "energy_above_hull_meV_per_atom": 13, "band_gap_eV": 2.7, "band_gap_with_spin_orbit_eV": 2.73, "magnetic_order": "none"}, "run_times": {"this_property": ["HSE06 single point with band energies, 2 runs (12 atoms): 12 s (3×3×3 k-mesh, bands at 1 k-point) and 24 s (80 k-points, bands at 4 k-points) on 16 vCPUs (Intel Xeon).", "HSE06+SOC single point with band energies (12 atoms, 3×3×3 k-mesh, bands at 1 k-point): 47 s on 16 vCPUs (Intel Xeon).", "Together these used 22 vCPU-minutes."]}}